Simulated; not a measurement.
{"formula": "Rb4U3NbO12", "space_group": "Im-3m", "property": "magnetic ground state among collinear orders", "method": {"name": "r²SCAN+U (U = 1 eV on uranium)", "program": "dft", "known_error": "On oxides and halides of Ce and uranium we have tested it on only two measured magnets, which are too few to give its error."}, "notes": ["The moments are spins alone, and a site's is that within a sphere whose radius is about 0.4 of its atom's shortest bond.", "The values with spin–orbit coupling rest on a further run, with no atom moved and the spins started along c. All the others leave it out. A small change in an actinide's spin doesn't show that the coupling matters little.", "The moments on uranium are the spins alone, without the orbital moment, which opposes the spin and is usually as large or larger. The real moments on uranium, and their order, may be quite different, or they may vanish.", "In our tests on UO₂, CeO₂ and CeF₃, the gap in r²SCAN+U was about 1 to 3 eV too narrow (against the measured gaps in Chen and Kaltsoyannis, J. Phys. Chem. C 126, 11426, 2022; Lukens et al., Chemical Science, 2023; and Itoh et al., Journal of Luminescence, 2009).", "With spin–orbit coupling a gap in r²SCAN+U is usually too narrow, so it needn't be nearer the real one than the gap without."], "caution": "Some of these results are doubtful; see the notes after them.", "values": {"magnetic_order": "antiferromagnetic", "kind_of_order_is_decided_in_this_method": true, "net_moment_μB_per_formula_unit": 0.0, "site_moments_μB": {"U": [0.92, -0.92]}, "with_spin_orbit": {"sizes_of_spin_moments_μB": {"U": 0.85}}, "without_it_on_the_same_k_points": {"sizes_of_spin_moments_μB": {"U": 0.92}}, "list_of_orders": [{"order": "the ground state's order (spins opposed in all of the U–U pairs at 4.26 Å)", "energy_meV_per_magnetic_atom": -11.0}, {"order": "spins opposed in 2/3 of the U–U pairs at 4.26 Å", "energy_meV_per_magnetic_atom": -7.6}, {"order": "spins opposed in 1/3 of the U–U pairs at 4.26 Å", "energy_meV_per_magnetic_atom": -3.4}, {"order": "parallel spins", "energy_meV_per_magnetic_atom": 0}]}, "structure": {"cell": {"a": 8.527}, "sites": [["Rb", "8c", 0.25, 0.25, 0.25], ["U", "6b", 0, 0.5, 0.5], ["Nb", "2a", 0, 0, 0], ["O", "12d", 0.25, 0, 0.5], ["O", "12e", 0.2389, 0, 0]], "relaxed_in": "r²SCAN+U (U = 1 eV on uranium)", "starting_structure": "a calculated one from the Alexandria database"}, "ground_state": {"method": "r²SCAN+U", "program": "dft", "energy_above_hull_meV_per_atom": 27}, "notes_on_the_results": {"notes": ["By their coarse meshes of k-points, the list's energies can be several meV off.", "Spins are opposed in all of the U–U pairs at 4.26 Å and in none at 6.03 Å. The spins form alternating (111) layers, 2.5 Å apart. The pairs that O bridges at over 140° are U–O–U at 4.26 Å (180°), all opposed.", "This is the lowest state found from five collinear starts. The list's distances and energies, per U, are from rougher runs with fewer k-points, on the structure relaxed from parallel spins. With the full k-points, and relaxed only where that promised a gain, this state lies 11.5 meV per U below parallel spins. Relaxing this order promised next to no gain, so its structure is the one to which the parallel start relaxed. The list leaves out the state without moments, which lies at +880.", "The electrons with a U may settle in several states, and this is the lowest that a search found in this cell.", "The ground state's band edges weren't searched for again with spin–orbit coupling, so its gap with that may be too wide."]}}